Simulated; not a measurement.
{"formula": "AgCd2AlO4", "space_group": "I-42m", "property": "shifts of the vibrations at Γ with pressure", "method": {"name": "harmonic modes at Γ, from force constants by perturbation theory in r²SCAN, in cells with 1% less and more volume, with the shape and atoms relaxed", "program": "The DFT code, with our own scripts for the modes and their slopes", "known_error": "In our tests on 14 insulators without moments, half of 62 measured slopes, all under 10 cm⁻¹ per GPa, were met within 0.4, and nine in ten within 1.1."}, "notes": ["A Grüneisen parameter is −d ln ν/d ln V, and a slope is that times the frequency over the bulk modulus, both at zero pressure and 0 K.", "Under 50 cm⁻¹ neither a Grüneisen parameter nor a slope counts as a value, since a small error in the forces can change them much.", "In our tests, two codes' Grüneisen parameters differed by up to 0.15 for lines above 170 cm⁻¹, and mostly by up to 0.4 for those from 90 to 150, and none under 90 was compared. For a line near 90 cm⁻¹ that pressure softens fast, they were −5.9 and −4.4.", "Polar modes are taken at their transverse frequencies.", "The remaining notes are on the crystal's structure and ground state.", "r²SCAN puts Cu's and Ag's filled d levels too high, so such a compound's gap is typically 0.8 to 1.5 eV too narrow, and can close."], "values": {"highest_mode_slope_cm-1_per_GPa": 8.6, "highest_mode_gruneisen_parameter": 1.31, "least_gruneisen_parameter_of_modes_from_50_cm-1": -3.6, "modes": [{"frequency_cm-1": 36, "symmetry": "B2", "allowed_in": "Raman and infrared", "gruneisen_parameter": null, "slope_cm-1_per_GPa": null, "kinetic_energy_and_motion": "Ag 74%"}, {"frequency_cm-1": 56, "symmetry": "E", "allowed_in": "Raman and infrared", "gruneisen_parameter": -3.6, "slope_cm-1_per_GPa": -1.8, "kinetic_energy_and_motion": "Ag 56%, Cd 34%"}, {"frequency_cm-1": 91, "symmetry": "B1", "allowed_in": "Raman", "gruneisen_parameter": -0.4, "slope_cm-1_per_GPa": -0.3, "kinetic_energy_and_motion": "Cd 97%"}, {"frequency_cm-1": 140, "symmetry": "E", "allowed_in": "Raman and infrared", "gruneisen_parameter": 0.8, "slope_cm-1_per_GPa": 1.1, "kinetic_energy_and_motion": "Cd 90%"}, {"frequency_cm-1": 206, "symmetry": "E", "allowed_in": "Raman and infrared", "gruneisen_parameter": 1.81, "slope_cm-1_per_GPa": 3.5, "kinetic_energy_and_motion": "O 62%, Al 20%; shifts AlO₄ groups"}, {"frequency_cm-1": 225, "symmetry": "B2", "allowed_in": "Raman and infrared", "gruneisen_parameter": 0.69, "slope_cm-1_per_GPa": 1.4, "kinetic_energy_and_motion": "O 57%, Cd 31%; shifts AlO₄ groups"}, {"frequency_cm-1": 324, "symmetry": "E", "allowed_in": "Raman and infrared", "gruneisen_parameter": 1.4, "slope_cm-1_per_GPa": 4.2, "kinetic_energy_and_motion": "O 68%, Al 17%; turns AlO₄ groups"}, {"frequency_cm-1": 361, "symmetry": "A1", "allowed_in": "Raman", "gruneisen_parameter": 0.23, "slope_cm-1_per_GPa": 0.8, "kinetic_energy_and_motion": "O 100%; bends AlO₄ groups"}, {"frequency_cm-1": 372, "symmetry": "B2", "allowed_in": "Raman and infrared", "gruneisen_parameter": -0.12, "slope_cm-1_per_GPa": -0.4, "kinetic_energy_and_motion": "O 61%, Al 37%; bends AlO₄ groups"}, {"frequency_cm-1": 456, "symmetry": "A2", "allowed_in": "neither Raman nor infrared", "gruneisen_parameter": 1.58, "slope_cm-1_per_GPa": 6.7, "kinetic_energy_and_motion": "O 100%; turns AlO₄ groups"}, {"frequency_cm-1": 458, "symmetry": "E", "allowed_in": "Raman and infrared", "gruneisen_parameter": 1.27, "slope_cm-1_per_GPa": 5.4, "kinetic_energy_and_motion": "O 81%, Al 16%; bends AlO₄ groups"}, {"frequency_cm-1": 459, "symmetry": "B1", "allowed_in": "Raman", "gruneisen_parameter": 1.61, "slope_cm-1_per_GPa": 6.8, "kinetic_energy_and_motion": "O 97%; bends AlO₄ groups"}, {"frequency_cm-1": 683, "symmetry": "A1", "allowed_in": "Raman", "gruneisen_parameter": 0.87, "slope_cm-1_per_GPa": 5.5, "kinetic_energy_and_motion": "O 100%; stretches Al–O symmetrically"}, {"frequency_cm-1": 696, "symmetry": "B2", "allowed_in": "Raman and infrared", "gruneisen_parameter": 0.86, "slope_cm-1_per_GPa": 5.5, "kinetic_energy_and_motion": "O 60%, Al 40%; stretches Al–O antisymmetrically"}, {"frequency_cm-1": 711, "symmetry": "E", "allowed_in": "Raman and infrared", "gruneisen_parameter": 1.31, "slope_cm-1_per_GPa": 8.6, "kinetic_energy_and_motion": "O 61%, Al 39%; stretches Al–O antisymmetrically"}], "bulk_modulus_GPa": 108, "percent_change_of_axes_for_1_percent_of_volume": {"a": 0.06, "c": 0.87}}, "structure": {"cell": {"a": 5.116, "c": 8.756}, "sites": [["Ag", "2a", 0, 0, 0], ["Cd", "4d", 0, 0.5, 0.25], ["Al", "2b", 0, 0, 0.5], ["O", "8i", 0.2011, 0.2011, 0.3854]], "relaxed_in": "r²SCAN", "starting_structure": "a calculated one from the Alexandria database"}, "ground_state": {"method": "r²SCAN", "program": "dft", "energy_above_hull_meV_per_atom": 93, "magnetic_order": "none"}, "notes_on_the_results": {"notes": ["A separate calculation of its harmonic spectrum, by frozen waves, found no imaginary mode at its own wavevectors."]}, "run_times": {"this_property": ["r²SCAN relaxation in a fixed cell, 7 runs (8 atoms, 300 k-points): from 7 s to 24 s (both of those: 1 step) on 4 vCPUs, summing to 85 s.", "r²SCAN DFPT Γ-point phonons with their ground state, 4 runs (8 atoms): from 20 s (300 k-points) to 2.5 min (12×12×12 k-mesh) on 16 vCPUs, summing to 5.2 min.", "Together these used 89 vCPU-minutes."]}}